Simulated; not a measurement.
{"formula": "ZnBe3Te4", "space_group": "P-43m", "property": "point defect", "of": {"defect": "Al on Zn's site"}, "method": {"name": "HSE06 supercell at one k-point, with the atoms held where r²SCAN left them after a search in PBEsol, and corrected for its size", "program": "VASP 6.6.1, with our DFT code for the band gap and the permittivities, and pydefect 0.10.1 for the correction", "known_error": "Twenty donors' levels were 0.13 eV from measured ones on average, but the eight deeper than 0.1 eV were 0.3 off and the worst 1.2."}, "notes": ["Charges from +1 to −1 were calculated, in a supercell of 48 atoms whose images lie 10.0 Å apart. There, at one mean-value k-point, away from Γ, VASP relaxed eleven defect structures with PBEsol, and then, with r²SCAN, the best at each charge that the defect held. A relaxation stops, often at its first step in the second functional, once it is predicted to gain under 4 meV more in the first or 8 meV in the second, and that gain is counted. One that runs out of steps may have up to 50 meV left. The size correction (after Kumagai and Oba) uses a static permittivity of 8.8.", "Only the nearest neighbours are listed, so longer bonds may be left out.", "The remaining notes are on the crystal's structure and ground state.", "The gap in r²SCAN is typically 20 to 30% too narrow, by our tests.", "With spin–orbit coupling a gap in r²SCAN is usually too narrow, so it needn't be nearer the real one than the gap without."], "caution": "Some of these results are doubtful; see the notes after them.", "structure": {"cell": {"a": 5.777}, "sites": [["Zn", "1a", 0, 0, 0], ["Be", "3c", 0, 0.5, 0.5], ["Te", "4e", 0.2595, 0.2595, 0.2595]], "relaxed_in": "r²SCAN", "starting_structure": "a calculated one, made by putting other elements into a structure from the Materials Project or the Crystallography Open Database and relaxing it with the learned potential PET-OMat"}, "values": {"host_band_gap_eV": 2.71, "stable_charges": [1, -1], "transition_levels": [{"charges": "+1/-1", "above_valence_band_eV": 2.46, "below_conduction_band_eV": 0.25}]}, "ground_state": {"method": "r²SCAN", "program": "our DFT code", "energy_above_hull_meV_per_atom": 17, "magnetic_order": "none"}, "notes_on_the_results": {"notes": ["VASP then ran HSE06 on two of the defect's structures and on the perfect cell, with the atoms held. Those are the states that were stable in r²SCAN or might become so, and the hybrid hasn't tested any other charge. The valence-band top is the perfect cell's highest level, moved by r²SCAN's step from its k-point to the true top, and the gap of 2.7 eV is HSE06's by our DFT code. These values leave out spin–orbit coupling, which narrows the ground state's gap by 0.28 eV.", "As the Fermi level rises through the gap, the defect's charge goes from +1 to −1. (+1/−1) lies 2.46 eV above the valence-band top and 0.25 eV below the conduction-band bottom. It takes more than one electron at once (negative U), and there the charge 0 lies 0.19 eV higher by a hydrogen-like estimate.", "Counting from the valence-band top, the study from r²SCAN's energies, in the same gap, has (+1/−1) at 2.48 eV.", "At a charge of +1, it has 4 Te at 2.62 Å, where Zn had 4 Te at 2.60 Å. At a charge of −1, it has 3 Be at 2.63 to 2.81 Å and 3 Te at 2.69 Å, where Zn had 4 Te at 2.60 Å (of which 1 Te is now 4.20 Å away), and lies 1.7 Å off the site.", "HSE06 often makes so wide a gap too narrow, by a few tenths of an eV or, in the widest, by over 2 eV, so levels may lie further from one edge or both than is given, and one just inside the true gap may be missed."]}, "run_times": {"this_property": ["Our DFT code, r²SCAN single point (8 atoms, 54 k-points): 6 s on 4 vCPUs (AMD EPYC).", "Our DFT code, HSE06 single point (8 atoms, 54 k-points): 15 s on 16 vCPUs (AMD EPYC).", "Our DFT code, r²SCAN single point with band energies (8 atoms, 5×5×5 k-mesh, bands at 4 k-points): 8 s on 4 vCPUs (AMD EPYC).", "Our DFT code, r²SCAN DFPT Γ-point phonons, permittivity and Born charges with their ground state (8 atoms, 5×5×5 k-mesh, further k-points of its own for the field's response): 18 s on 16 vCPUs (AMD EPYC).", "pydefect, finite-size charge corrections, 13 runs: 1 to 2 s each on 4 vCPUs (AMD EPYC), summing to 23 s.", "Its runs, timed or not, include those on the perfect crystal, and the semilocal search for the defect's structures."]}}